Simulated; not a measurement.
{"formula": "CaSc4Pd5", "space_group": "P4/mmm", "property": "Bader charges", "method": {"name": "r²SCAN, with Bader's analysis of the density", "program": "our DFT code", "known_error": "In our tests on over 100 crystals, our DFT code's and VASP's mean charges of an element differed by 0.01 e in the median, and by about 0.3 e at most, in perchlorates, where our DFT code's match a calculation with all the electrons."}, "notes": ["Sites are numbered by element in the order of the structure's list, and are given only where an element's atoms differ by 0.05 e or more.", "A Bader charge is not an oxidation state: in a salt it's usually smaller, and in an alloy it also counts how the atoms share the space.", "Our own script averages the atoms' charges, and gives any maximum of the density on a bond between two like atoms of a non-metal or metalloid to those atoms.", "Electrons between the atoms, as in an electride, count as an atom's unless the density has a maximum there."], "structure": {"cell": {"a": 3.326, "c": 16.846}, "sites": [["Ca", "1a", 0, 0, 0], ["Sc", "2g", 0, 0, 0.2096], ["Sc", "2g", 0, 0, 0.4036], ["Pd", "1d", 0.5, 0.5, 0.5], ["Pd", "2h", 0.5, 0.5, 0.1242], ["Pd", "2h", 0.5, 0.5, 0.3108]], "relaxed_in": "r²SCAN", "starting_structure": "a calculated one from the Alexandria database"}, "values": {"mean_charges_e": {"Ca": 1.32, "Sc": 1.6, "Pd": -1.54}, "charges_of_unlike_sites_e": {"Pd1": -1.58, "Pd2": -1.52, "Pd3": -1.55}, "mean_basin_volumes_Å3": {"Ca": 14.1, "Sc": 10.8, "Pd": 25.8}}, "ground_state": {"method": "r²SCAN", "program": "our DFT code", "energy_above_hull_meV_per_atom": 0, "magnetic_order": "none"}, "run_times": {"this_property": ["Our DFT code, r²SCAN single point with Bader charges (10 atoms, 484 k-points): 29 s on 4 vCPUs (AMD EPYC)."]}}